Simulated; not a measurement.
{"formula": "Ag2GeTe3", "space_group": "Cc", "property": "surface energy and band edges", "of": {"face": "(1 1 0)", "terminations": ["Te, with Ag at 0.51 Å beneath it as cut", "Ag, with Te at 0.58 Å and AgTe at 1.42 Å beneath it as cut"]}, "method": {"name": "r²SCAN+rVV10 on a slab", "program": "dft"}, "notes": ["The cut breaks 8.7 Ag–Te (2.74 to 2.91 Å) bonds per nm², for the two new faces together.", "The slab's two sides differ, so its energy and stress are their means, and any pair of numbers is in the order of the terminations.", "The slab is bare and stoichiometric. A learned potential (PET-OMat) chose its cut.", "The values leave out spin–orbit coupling.", "The remaining notes are on the crystal's structure and ground state.", "r²SCAN+rVV10 puts Cu's and Ag's filled d levels too high, so such a compound's gap is typically 0.6 to 1.1 eV too narrow, and can close.", "With spin–orbit coupling a gap in r²SCAN+rVV10 is usually too narrow, so it needn't be nearer the real one than the gap without."], "caution": "Some of these results are doubtful; see the notes after them.", "structure": {"cell": {"a": 7.511, "b": 13.495, "c": 7.538, "beta": 106.66}, "sites": [["Ag", "4a", 0, 0.0948, 0], ["Ag", "4a", 0.048, 0.2653, 0.5526], ["Ge", "4a", 0.0453, 0.4183, 0.0455], ["Te", "4a", 0.4252, 0.2384, 0.6688], ["Te", "4a", 0.4015, 0.4154, 0.1215], ["Te", "4a", 0.3971, 0.073, 0.175]], "relaxed_in": "r²SCAN+rVV10", "starting_structure": "a calculated one from the Open Quantum Materials Database", "slab": {"atoms": 36, "thickness_A": 19.0, "surface_cell": {"a": 7.54, "b": 7.72, "gamma": 82.0}}}, "values": {"mean_surface_energy_J_per_m2": null, "ionisation_energy_eV": null, "electron_affinity_eV": null}, "ground_state": {"method": "r²SCAN+rVV10", "program": "dft", "energy_above_hull_meV_per_atom": 13, "magnetic_order": "none"}, "notes_on_the_results": {"notes": ["As cut, the slab seems to have an electric field inside, from a polar cut or from charge that passes between its sides, and it wasn't relaxed. Another termination of this face needn't have one. Such a field tilts a slab's levels, and makes its energy depend on its thickness. So its figures are unreliable, and none is given as a value.", "The remaining notes are on the crystal's structure and ground state.", "The crystal's relaxation moved far from the starting structure."], "on_the_method": {"known_error": "None applies, since it gives no value."}}, "run_times": {"this_property": ["The learned potential PET-OMat, first guess at the structure, which DFT may not use (12 atoms): 9 s on 4 vCPUs (AMD EPYC).", "The learned potential PET-OMat, screening and relaxations of candidate slabs, 4 runs (at most 128 atoms): from 81 s (1 face) to 5.7 min (14 faces) on 16 vCPUs (AMD EPYC), summing to 10 min.", "r²SCAN+rVV10 single point, 34 runs: from 15 s (24 atoms, 6 k-points, cell with vacuum) to 6.0 min (72 atoms, 28 k-points, cell with vacuum) on 16 vCPUs (AMD EPYC), summing to 57 min.", "r²SCAN+rVV10 single point, 2 runs (12 atoms, 80 k-points): 28 to 39 s each on 4 vCPUs (AMD EPYC).", "r²SCAN+rVV10 relaxation in a fixed cell, 12 runs (cell with vacuum): from 31 s (24 atoms, 9 k-points, 6 steps) to 11 min (72 atoms, 15 k-points, 12 steps) on 16 vCPUs (AMD EPYC), summing to 37 min.", "r²SCAN+rVV10 single point with band energies, 4 runs (cell with vacuum): from 84 s (36 atoms, 16 k-points, bands at 20 k-points) to 7.7 min (72 atoms, 35 k-points, bands at 17 k-points) on 16 vCPUs (AMD EPYC), summing to 12 min.", "r²SCAN+rVV10 single point with band energies, 2 runs (12 atoms, bands at 1 k-point): 21 s (36 k-points) and 27 s (4×4×4 k-mesh) on 4 vCPUs (AMD EPYC).", "HSE06 single point with band energies, 2 runs (12 atoms, 36 k-points): 72 s (bands at 5 k-points) and 81 s (bands at 4 k-points) on 16 vCPUs (AMD EPYC).", "HSE06 single point (12 atoms, 36 k-points): 2.7 min on 16 vCPUs (AMD EPYC).", "HSE06 single point, 3 runs (cell with vacuum): from 85 s (24 atoms, 6 k-points) to 15 min (48 atoms, 6 k-points) on 16 vCPUs, summing to 20 min.", "Together these used 38 vCPU-hours.", "These runs were for 8 cuts of its faces together."]}}